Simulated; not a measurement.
{"formula": "Hf3Co4Ge2Si2", "space_group": "Immm", "property": "plasma frequency and Fermi velocity", "method": {"name": "r²SCAN", "program": "The DFT code and BoltzTraP2 26.3.1", "known_error": "In our tests on 28 metals, its plasma frequencies missed the measured ones by 13% in the median and were mostly too high, most of all in the magnets Fe and FeSn, at 1.7 and 2.6 times the measured."}, "notes": ["BoltzTraP2 interpolated the bands from 560 irreducible k-points. The sums over the Fermi surface are at 300 K, without spin–orbit coupling. The plasma frequency is Drude's, unscreened. All electrons are taken to have one mean free path λ, which isn't calculated. Correlations that make electrons heavier are left out.", "These are the figures of the magnetic order that is given, and can change much with that order.", "The remaining notes are on the crystal's structure and ground state.", "r²SCAN can give a metal moments that are too large, or that the real one lacks, and can choose the wrong order."], "structure": {"cell": {"a": 3.785, "b": 6.444, "c": 12.72}, "sites": [["Hf", "2a", 0, 0, 0], ["Hf", "4j", 0.5, 0, 0.3695], ["Co", "8l", 0, 0.3025, 0.3206], ["Ge", "4h", 0, 0.2014, 0.5], ["Si", "4i", 0, 0, 0.2164]], "relaxed_in": "r²SCAN", "starting_structure": "a calculated one from the Open Quantum Materials Database"}, "values": {"plasma_frequency_eV": 2.15, "rms_fermi_velocity_1e5_m_per_s": 2.58, "resistivity_times_mean_free_path_1e-16_ohm_m2": 29.9, "lowest_plasma_frequency_eV": 1.37, "highest_plasma_frequency_eV": 2.79, "resistivity_times_mean_free_path_along_best_axis_1e-16_ohm_m2": 19.4, "resistivity_times_mean_free_path_along_worst_axis_1e-16_ohm_m2": 64.1, "spin_polarisation_of_current_percent": 26}, "ground_state": {"method": "r²SCAN", "program": "dft", "energy_above_hull_meV_per_atom": 0, "magnetic_order": "ferromagnetic"}, "notes_on_the_results": {"notes": ["The plasma frequency is 2.79 eV along a, 2.06 along b and 1.37 along c, with a root mean square of 2.15.", "The resistivity times λ is 19.4 × 10⁻¹⁶ Ω m² along a, 30.3 along b and 64.1 along c, with a harmonic mean of 29.9.", "The mean plasma frequency is 1.71 eV for the majority spin and 1.31 eV for the minority spin, which add in squares. In these sums the two spins have 0.19 and 0.19 states per eV and atom, with root-mean-square velocities of 2.91 and 2.21 × 10⁵ m/s. With one relaxation time, the current's spin polarisation is 26%, in favour of the majority spin."]}, "run_times": {"this_property": ["r²SCAN single point with band energies, 5 runs (11 atoms, 768 k-points, spin-polarised): from 23 s (bands at 93 k-points) to 64 s (bands at 560 k-points) on 16 vCPUs (AMD EPYC), summing to 3.6 min.", "BoltzTraP2, band interpolation and Boltzmann transport, 3 runs (11 atoms): from 4 s (14 bands, 93 irreducible k-points) to 7 s (15 bands, 560 irreducible k-points) on 4 vCPUs (Intel Xeon), summing to 16 s.", "Together these used 59 vCPU-minutes."]}}